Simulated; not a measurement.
{"formula": "ZnGeP2", "space_group": "I-42d", "property": "core-level binding energy in X-ray photoemission", "of": {"line": "P 2p3/2"}, "method": {"name": "HSE06 without the valence electrons' spin–orbit coupling, with a core electron taken out of one atom in a supercell of 64 atoms, and the valence electrons relaxed (ΔSCF)", "program": "dft", "known_error": "In our tests without moments, this calculation in HSE06 missed 25 measured lines of B to Ti by 0.45 eV on average, mostly on the low side."}, "notes": ["The hole leaves the supercell charged. The DFT code adds 0.18 eV for its periodic images, with the electrons' permittivity of 10.5 to 10.7 that it gives in r²SCAN.", "Counted from the valence band's top, an energy tells as much of that top as of the atom's charge, and a spectrum that is counted from the Fermi level would lie higher.", "The energies are the calculation's own, with no measured line to set their scale. In the supercell, the DFT code's search for a lower state of the electrons was off. Satellites, vibrations and surfaces are left out.", "The remaining notes are on the crystal's structure and ground state.", "The gap in r²SCAN is typically 20 to 30% too narrow, by our tests."], "caution": "The crystal's structure or ground state is in some doubt; see the notes after the results.", "values": {"binding_energy_from_the_valence_band_top_eV": 128.27, "counted_from": "the valence band's top"}, "structure": {"cell": {"a": 5.446, "c": 10.73}, "sites": [["Zn", "4a", 0, 0, 0], ["Ge", "4b", 0, 0, 0.5], ["P", "8d", 0.2542, 0.25, 0.125]], "relaxed_in": "r²SCAN", "starting_structure": "a measured one from the Crystallography Open Database"}, "ground_state": {"method": "r²SCAN", "program": "dft", "energy_above_hull_meV_per_atom": 0, "magnetic_order": "none"}, "notes_on_the_results": {"notes": ["The same calculation in plain r²SCAN gives 130.40 eV. Part of that difference is the core's own, and alike in all of the element's crystals.", "The remaining notes are on the crystal's structure and ground state.", "Learned potentials relaxed some other structures of this formula and put them higher, and DFT didn't calculate them, so one may still be lower."]}, "run_times": {"this_property": ["HSE06 single point (8 atoms, 72 k-points): 18 s on 16 vCPUs (AMD EPYC).", "r²SCAN DFPT permittivity and Born charges with their ground state (8 atoms, 147 k-points, 147-point k-mesh for the density and further k-points of its own for the field's response): 12 s on 16 vCPUs (AMD EPYC).", "pydefect, image-charge correction: 1 s on 4 vCPUs (Intel Xeon).", "HSE06 ΔSCF core-level binding energy from a ground state and a spin-polarised core-hole run (64 atoms, 9 k-points): 18 min on 32 vCPUs (AMD EPYC).", "r²SCAN single point (8 atoms, 72 k-points): 6 s on 4 vCPUs (AMD EPYC).", "r²SCAN ΔSCF core-level binding energy from a ground state and a spin-polarised core-hole run (64 atoms, 9 k-points): 1.8 min on 16 vCPUs (AMD EPYC).", "Together these used 10 vCPU-hours."]}}